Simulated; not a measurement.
{"material": "amorphous Y₂Hf₂O₇", "nominal_atomic_percent": {"Hf": 18.18, "O": 63.64, "Y": 18.18}, "how_its_cells_were_made": "The learned potential PET-MAD-S 1.6 cooled 6 melts of about 99 atoms (starting temperature 4300 to 4500 K) at 98 to 860 K/ps, with its pressure corrected to DFT's, to 45% of their starting temperature, and then to 300 K in a few ps. VASP, in r²SCAN+rVV10 without spin, then relaxed each glass's atoms and volume at 0 K. Springs kept the hot anions from pairing. So fast a quench leaves more disorder than a real glass has, and the composition may really crystallise or unmix.", "cell": "Number 2 of 6. One cell's values scatter about the glass's.", "atoms_in_the_cell": {"Hf": 18, "O": 63, "Y": 18}, "structure": {"method": "A learned potential's quench, last relaxed in r²SCAN+rVV10 by our DFT code.", "cubic_cell_side_angstrom": 10.97, "positions_angstrom": {"Hf": [[8.98, 8.54, 5.57], [9.68, 2.73, 6.72], [3.15, 4.09, 10.6], [0.05, 8.7, 7.77], [6.26, 8.14, 7.63], [0.86, 10.06, 10.97], [8.82, 3.28, 9.75], [4.34, 1.89, 3.86], [6.28, 2.65, 0.8], [4.32, 4.81, 5.91], [3.06, 10.34, 6.26], [9.1, 9.08, 2.31], [0.04, 6.9, 10.77], [0.55, 4.47, 1.68], [9.53, 1.69, 1.49], [6.11, 2.38, 7.19], [3.2, 9.29, 2.71], [5.88, 10.48, 1.89]], "O": [[5.2, 9.15, 3.47], [3.23, 10.92, 8.11], [10.41, 8.58, 3.91], [0.49, 6.85, 8.67], [10.02, 4.29, 8.4], [1.38, 5.39, 0.03], [10.21, 1.93, 4.96], [2.44, 3.53, 1.47], [9.95, 3.71, 0.45], [5.63, 0.81, 0.41], [4.59, 3.67, 7.58], [1.66, 8.23, 10.6], [4.8, 5.99, 4.33], [7.82, 9.06, 3.97], [2.9, 7.35, 2.37], [7.59, 5.26, 3.45], [9.09, 8.38, 8.31], [6.78, 9.47, 9.19], [9.65, 0.05, 2.69], [6.08, 0.82, 8.33], [4.53, 8.24, 9.17], [0.04, 0.95, 0.35], [10.1, 8.74, 0.46], [1.44, 10.12, 2.0], [0.78, 3.07, 6.83], [0.26, 10.24, 9.01], [3.3, 5.61, 9.23], [4.52, 9.26, 0.87], [7.31, 3.64, 8.25], [7.82, 1.61, 6.32], [2.16, 1.43, 3.84], [1.92, 3.07, 9.43], [1.42, 0.46, 6.3], [4.48, 0.74, 5.57], [8.89, 4.34, 5.93], [10.44, 6.17, 1.69], [10.14, 9.97, 6.33], [2.43, 5.65, 6.32], [10.39, 7.16, 6.18], [4.75, 9.0, 6.48], [1.28, 5.18, 3.5], [0.11, 2.67, 2.53], [7.78, 7.43, 1.73], [5.74, 3.22, 5.26], [7.65, 9.93, 1.14], [6.28, 0.86, 3.42], [2.49, 0.22, 10.61], [7.03, 6.72, 8.9], [3.34, 3.63, 4.5], [7.45, 9.62, 6.61], [7.23, 4.26, 10.8], [1.82, 8.58, 6.77], [9.2, 6.28, 10.25], [8.16, 1.71, 10.85], [7.98, 2.9, 2.17], [4.42, 5.51, 0.7], [7.51, 7.15, 6.06], [4.87, 3.17, 10.35], [5.11, 6.29, 7.15], [2.26, 9.34, 4.47], [5.08, 3.15, 2.37], [3.91, 0.37, 2.47], [9.6, 1.71, 8.52]], "Y": [[7.7, 3.28, 4.3], [1.24, 4.73, 8.16], [8.39, 5.32, 1.42], [6.17, 10.38, 5.08], [8.16, 10.94, 8.19], [4.68, 10.55, 9.7], [1.39, 1.16, 8.44], [3.24, 7.29, 7.73], [3.62, 7.4, 0.08], [1.15, 3.16, 4.65], [1.15, 7.23, 4.68], [3.64, 5.12, 2.73], [7.97, 8.16, 10.44], [2.01, 1.33, 1.59], [8.9, 6.05, 7.66], [0.29, 10.9, 4.44], [6.59, 7.09, 3.83], [5.69, 4.99, 9.12]]}}, "density": {"method": "The volume that VASP's r²SCAN+rVV10 gave after the learned potential's quench.", "known_error": "It was 4% from the measured density (root mean square) in 45 oxide glasses and dense films.", "g_per_cm3": 7.32}, "thermal_conductivity": {"method": "Calculated by the harmonic theory of Allen and Feldman, in r²SCAN+rVV10 without spin, by our plane-wave PAW DFT code. That relaxed the cell's atoms again at its volume, to 0.003 eV/Å, and found its force constants by perturbation theory, at 500 eV and Γ. They were interpolated to 4×4×4 wavevectors, with the long-ranged forces of the Born charges. A mode's diffusivity sums its couplings to the others by the heat flux, and we gave that sum's delta function a Gaussian's standard deviation of 1.1 meV, which is four spacings of the lower half of the modes. The modes have Bose–Einstein statistics, and the structure is frozen at every temperature. Anharmonicity, the long free paths of sound waves, any electrons' heat and a film's interfaces are left out.", "known_error": "It usually reads low, and it failed its check on films. For about 55 bulk oxide glasses at room temperature, it gave a median 0.8 of the measured value, and 0.65 to 1.1 for eight in ten. About a quarter of those were measured as diffusivities, which we multiplied by our own heat capacities. For 19 oxide and nitride films the median was 0.8 too, but that range was 0.5 to 1.6, and it predicted the changes between one laboratory's films no better than assuming none. In–Zn and In–Ga–Zn oxides read 0.45 to 0.75, and no oxide of Hf or Zr could be checked. Other temperatures are nearly unchecked, and the cold values can be much lower still, as Si₃N₄'s was at 100 K.", "at_300_k_w_per_m_k": 0.82, "along_x_y_and_z_at_300_k_w_per_m_k": [0.775, 0.81, 0.876], "by_temperature_w_per_m_k": {"100 K": 0.431, "150 K": 0.585, "200 K": 0.694, "250 K": 0.769, "300 K": 0.82, "400 K": 0.882, "500 K": 0.916, "600 K": 0.935}}, "dielectric_response": {"method": "Perturbation theory in r²SCAN+rVV10 by our DFT code, on a shifted 2×2×2 mesh, with the ions' part from the harmonic modes at Γ. One soft mode can dominate that part in a cell.", "known_error": "These weren't themselves checked against measurements. In 356 oxide cells both constants were a median 2% above those of a method in VASP, whose static constant erred by about 25% against measured oxides. That one was 1.6 to 1.8 times too high for five of nine films with much La or Zr, and only 0.4 to 0.6 of the four highest measured constants, those of Nb₂O₅, SrTa₂O₆, LaLuO₃ and a bismuth borate.", "electronic_dielectric_constant": 4.1, "static_dielectric_constant": 20.9, "mean_born_charges_e": {"Hf": 4.8, "O": -2.46, "Y": 3.81}}, "notes_on_the_results": {"remarks": ["1 of the 6 melts showed Bragg peaks at first, and ended amorphous only when cooled again, faster."]}, "run_times": ["r²SCAN+rVV10 relaxation, perturbation theory with a field and Allen–Feldman sums in our DFT code (99 atoms): 732 s on 16 vCPUs (AMD EPYC)."]}